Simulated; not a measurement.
{"step": "CCHCHO* + O* → CCHCO* + OH*", "face": "Ru(0001)", "about": "Part of a network of reactions for the thermal atomic layer deposition of Ru on itself. The slab was cut from the crystal at rev-vdW-DF2's lattice (a = 2.711, c = 4.276 Å), and is 6.4 Å thick, with its lowest 50% of atoms held. In rev-vdW-DF2's tests of this slab with Cl, CO and an adatom, a finer k-mesh than the energies' moved an energy of adsorption by up to 0.01 eV (0.5%), a wider cell (where the site was the same) by 0.01 eV (0.6%), and more held layers by 0.07 eV (3.3%), where the percentages are of those energies' mean size.", "method": "Plane-wave PAW DFT in our DFT code. rev-vdW-DF2 made the structures and vibrations, from starts that learned potentials proposed, and r²SCAN+rVV10, optB88-vdW and RPBE are single points on those structures. optB88-vdW is close kin to rev-vdW-DF2, so their agreement shows little, and RPBE has no dispersion, so it binds large fragments too weakly. A star marks what is adsorbed. Each fragment is alone in its cell on a clean face, where a film that grows is crowded and rough. Energies are electronic, with no zero-point energy unless they say so. The slab is Ru64, with its lowest 32 atoms held, in a cell of 1.02 nm² by 22.5 Å, with a dipole correction. Its k-mesh is 2×2 shifted for structures and 3×3 shifted for energies, which are extrapolated from a Gaussian smearing of 0.2 eV. Each energy had a search for lower electronic states. rev-vdW-DF2's also tested for a magnet, and the other methods have spin only where it found one. Wavenumbers are with the slab held still, so by the reduced mass the stretch of a bond to one of its atoms is too low, by up to about half where that atom is much the lighter. Reactants and products are each at their lowest found, and apart, from runs that aren't among those timed here. Atoms count as bonded within 1.22 times the sum of their covalent radii plus 0.1 Å, and hollows of different stacking aren't told apart.", "search": "The learned potential PET-MAD began 18 scans and 40 guesses with the bonds half made, and refined the lowest, which it also tried at 24 other places. Another learned potential climbed from 32 copies of the lowest tops. DFT tried 1 of the lowest paths, and a lower one may exist. Moves between sites and conformers are taken to be faster than the step. One calculator jumped between all these structures, which is the likely cause of any warning on its trajectory's energy.", "known_errors": ["Against 15 barriers of small molecules on Ru, Rh, Ir and NiAl, derived from measurements (three are those of functionals that match molecular beams, one of them RPBE), the mean absolute error was 0.41 eV (46% of the mean size) in rev-vdW-DF2, 0.50 (55%) in r²SCAN+rVV10, 0.35 (39%) in optB88-vdW and 0.16 (18%) in RPBE. On average rev-vdW-DF2 put the 7 from the gas 0.56 eV (77%) too low, the 5 splittings on the surface 0.29 eV (31%) too low and the 3 recombinations 0.28 eV (22%) too high. In rev-vdW-DF2, 29 differences between them of over 0.2 eV (0.87 on average) were 58% off, and 86% had the right sign. So rev-vdW-DF2 missed our pass mark (0.2 eV and 25%, with differences under 50% off and 85% right in sign). RPBE met it. Trends between faces are barely tested. No measured case had a halogen, a precursor or a large ligand, or was on Mo or a silicide.", "A random 162 steps were searched again on PET-MAD alone, about three times as hard and from another seed. In rev-vdW-DF2 its top was over 0.1 eV lower (about 14% of a typical barrier) in 24, and that much higher in 11. Only 10 of the lower ones were converged saddles that lead to the products, and those were at most 0.5 eV lower.", "As a test of the program alone, VASP made r²SCAN+rVV10 single points on the same structures for 1099 steps of smaller fragments without spin. Its barriers differed from our DFT code's by a mean 0.004 eV (0.6% of their mean size), and by at most 0.03."], "outcome": "The top is a saddle that was converged on DFT's forces, with a negative curvature along its mode. DFT relaxations from its two sides gave the structures before and after it. Those could stop at 0.05 eV/Å, so either may be a shelf and no true minimum.", "top_above_the_reactants_eV": {"rev-vdW-DF2": 1.65, "r²SCAN+rVV10": 1.72, "optB88-vdW": 1.82, "RPBE": 1.8, "range": "0.17 eV, 10% of their mean size (0.17 eV without RPBE)"}, "reaction_energy_eV": {"rev-vdW-DF2": 0.54, "r²SCAN+rVV10": 0.56, "optB88-vdW": 0.65, "RPBE": 0.64, "range": "0.11 eV, 18% of their mean size (0.11 eV without RPBE)", "signs": "agree"}, "rates": {"about": "By transition-state theory, at kT/h over the highest in free energy of the top and the two sides, with no tunnelling, diffusion or count of equivalent paths. Where two fragments meet, a constant is per site, and is to be multiplied by both coverages. The adsorbate's atoms vibrate harmonically on a rigid slab, with imaginary modes and those under 50 cm⁻¹ raised to that, which understates the entropy of what is loosely bound.", "°C": [200, 300, 400], "forward": {"rev-vdW-DF2_zero_point_change_to_the_top_eV": -0.18, "rev-vdW-DF2_prefactor_over_the_top_at_300_°C_per_s": "3.7e+12", "log10_rate_constant_per_s": {"rev-vdW-DF2": [-3.1, -0.3, 1.6], "r²SCAN+rVV10": [-3.8, -0.9, 1.1], "optB88-vdW": [-4.9, -1.8, 0.3], "RPBE": [-4.8, -1.7, 0.5], "range": [1.8, 1.5, 1.3], "range_without_RPBE": [1.8, 1.5, 1.3]}}, "backward": {"rev-vdW-DF2_zero_point_change_to_the_top_eV": -0.12, "rev-vdW-DF2_prefactor_over_the_top_at_300_°C_per_s": "3.0e+12", "log10_rate_constant_per_s": {"rev-vdW-DF2": [2.0, 3.8, 5.1], "r²SCAN+rVV10": [1.5, 3.4, 4.7], "optB88-vdW": [1.3, 3.3, 4.6], "RPBE": [1.4, 3.3, 4.7], "range": [0.7, 0.5, 0.5], "range_without_RPBE": [0.7, 0.5, 0.5]}}}, "in_rev-vdW-DF2": {"apart": {"CCHCHO*": "C to 3 Ru; C to 1 Ru; O to 1 Ru", "O*": "O to 3 Ru", "CCHCO*": "C to 3 Ru (×2); C to 1 Ru; O to 1 Ru", "OH*": "O to 3 Ru"}, "along_the_path": {"before": {"eV_against_the_top_on_the_structures_mesh": -0.88, "parting_C4–H5_Å": 1.12, "forming_H5–O7_Å": 2.23, "bonded": "C to 3 Ru; C to 1 Ru (×2); O to 1 Ru; O to 3 Ru"}, "top": {"eV_against_the_top_on_the_structures_mesh": 0.0, "parting_C4–H5_Å": 1.47, "forming_H5–O7_Å": 1.3, "bonded": "C to 3 Ru (×2); C to 1 Ru; H to 1 Ru; O to 1 Ru; O to 3 Ru"}, "after": {"eV_against_the_top_on_the_structures_mesh": -0.9, "parting_C4–H5_Å": 2.85, "forming_H5–O7_Å": 0.98, "bonded": "C to 3 Ru (×2); C to 1 Ru; O to 1 Ru; O to 3 Ru"}}, "at_the_top": {"bonds_to_the_slab_Å": {"C1–Ru(s)": [2.01, 2.02, 2.08], "C2–Ru(s)": [2.17], "C4–Ru(s)": [2.24, 2.26, 2.5], "H5–Ru(s)": [1.9], "O6–Ru(s)": [2.13], "O7–Ru(s)": [2.05, 2.08, 2.17]}, "own_bonds_Å": {"C1–C2": 1.44, "C2–H3": 1.09, "C2–C4": 1.47, "C4–O6": 1.3}, "bader_charge_e": -1.64, "bader_charges_e": {"C1": -0.47, "C2": -0.09, "H3": 0.09, "C4": 0.39, "H5": 0.35, "O6": -1.02, "O7": -0.89}, "work_function_eV": {"clean": 5.3, "with_it": 5.21}, "d_band_centre_of_the_bonded_atoms_when_clean_eV": -1.46, "largest_move_of_a_slab_atom_Å": 0.14, "wavenumbers_cm-1": "1492i 187 245 295 298 325 367 446 464 466 507 520 643 788 953 987 1110 1221 1254 1352 3046", "structure_Å": "C1 0.00 0.00 1.29; C2 -0.19 1.17 2.10; H3 0.52 1.51 2.87; C4 -1.32 2.05 1.75; H5 -2.38 1.04 1.88; O6 -1.38 3.30 2.11; O7 -2.82 -0.11 1.46; Ru(s) -1.41 -0.85 0.12; Ru(s) 1.39 -0.82 0.10; Ru(s) 0.04 1.61 -0.01; Ru(s) -2.74 1.57 0.09; Ru(s) -1.39 3.90 0.07; Ru(s) -4.13 -0.83 0.06"}}, "run_times": ["a search for a fragment's poses with the learned potential PET-MAD (70 atoms): 277 s on 16 vCPUs (AMD EPYC).", "a search for a step's saddles with the learned potential PET-MAD (71 atoms): 1,174 s on 16 vCPUs (AMD EPYC).", "rev-vdW-DF2 search for a saddle and its ends in our DFT code, with the learned potential PET-MAD choosing the steps (71 atoms): 389 s on 16 vCPUs (AMD EPYC).", "rev-vdW-DF2 relaxation of a slab in our DFT code (64 atoms): 29 s on 16 vCPUs (AMD EPYC).", "rev-vdW-DF2 single point on a slab in our DFT code, with a search for lower electronic states, 3 runs (64 to 71 atoms): 16 to 310 s each on 16 vCPUs (AMD EPYC).", "r²SCAN+rVV10 single point on a slab in our DFT code, with a search for lower electronic states, 2 runs (64 to 71 atoms): 127 to 130 s each on 16 vCPUs (AMD EPYC).", "optB88-vdW single point on a slab in our DFT code, with a search for lower electronic states, 2 runs (64 to 71 atoms): 32 to 44 s each on 16 vCPUs (AMD EPYC).", "RPBE single point on a slab in our DFT code, with a search for lower electronic states, 2 runs (64 to 71 atoms): 24 to 36 s each on 16 vCPUs (AMD EPYC).", "searches for saddles and their ends with a learned potential, and not DFT (71 atoms): 15 s on one shared H100.", "rev-vdW-DF2 force constants of an adsorbate by finite differences in our DFT code, 2 runs (71 atoms): 194 to 449 s each on 16 vCPUs (AMD EPYC)."]}